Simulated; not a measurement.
{"formula": "PtAsP", "space_group": "P2_13", "property": "piezoelectric response", "method": {"name": "r²SCAN, from the Berry phases and stresses of strained cells, the Born charges and the vibrations at Γ, at 0 K", "program": "dft", "known_error": "In our tests of r²SCAN on three crystals like wurtzite, d₃₃ was 2 to 20% from the measured one, and a soft crystal's coefficients, or those whose electrons' and atoms' parts largely cancel, can be much further off."}, "notes": ["The coefficients are the independent ones of one domain, in Voigt's notation, with x along a and y in the plane of a and b. e is for a held strain, and d for a free crystal. Both change sign in the inverted crystal.", "The values leave out spin–orbit coupling."], "caution": "Some of these results are doubtful; see the notes after them.", "structure": {"cell": {"a": 5.866}, "sites": [["Pt", "4a", 0.2591, 0.2591, 0.2591], ["As", "4a", 0.636, 0.636, 0.636], ["P", "4a", 0.8628, 0.8628, 0.8628]], "relaxed_in": "r²SCAN", "starting_structure": "a calculated one from the Materials Project"}, "values": {"largest_longitudinal_e_C_per_m2": 0.01, "largest_longitudinal_d_pC_per_N": 0.0, "largest_shear_d_pC_per_N": 0.0, "size_of_hydrostatic_d_pC_per_N": 0.0, "largest_longitudinal_g_mV_m_per_N": 0.1, "largest_thickness_coupling_k2_percent": 0.0, "largest_shear_thickness_coupling_k2_percent": 0.0, "largest_clamped_film_e31f_C_per_m2": 0.01, "largest_harvesting_figure_GPa": 0.0, "e_C_per_m2": {"e14": 0.0}, "d_pC_per_N": {"d14": 0.0}, "elastic_constants_GPa": {"C11": 381, "C12": 66.5, "C44": 93.0}}, "ground_state": {"method": "r²SCAN", "program": "dft", "energy_above_hull_meV_per_atom": 17, "magnetic_order": "none"}, "notes_on_the_results": {"notes": ["The longitudinal e is largest in size along [111], at −0.01 C/m². Of that, +0.02 comes from the electrons with the atoms held, and −0.03 from the atoms' shifts.", "A plate's most nearly longitudinal thickness vibration has a coupling k² of under 0.1%, however the plate is cut. A shear thickness vibration's k² is under 0.1% in any cut.", "In a film that its substrate holds in the plane, the transverse coefficient e₃₁,f, which is the charge on its faces for a stretch in the plane, is up to 0.01 C/m² in size, with the film's normal along (x, y, z) = (0.39, 0.39, 0.84). The harvesting figure e₃₁,f²/ε is under 0.1 GPa.", "In size, the largest longitudinal d is 0.0 pC/N, along [111]. The largest voltage coefficient g of a plate with electrodes on its faces, which is d over the free crystal's permittivity, both along its normal, is 0.1 mV m/N, along [111]. The largest shear coefficient of any cut is 0.0 pC/N in size, with the field along [001], and the shear in the plane normal to the field. The crystal isn't polar, so an equal pressure on all sides gives no polarisation.", "No total e here reaches 0.1 C/m², and two programs' values can differ by 0.02 C/m², so e and the figures that follow from it are rough.", "The remaining notes are on the crystal's structure and ground state.", "At its size, the gap in r²SCAN is typically 20 to 40% too narrow, by our tests, and can be under half the real one."]}, "run_times": {"this_property": ["r²SCAN DFPT Γ-point phonons, permittivity and Born charges with their ground state (12 atoms, 108 k-points, further k-points of its own for the field's response): 2.8 min on 4 vCPUs (Intel Xeon 6975P-C).", "r²SCAN single point with Berry-phase polarisation, 3 runs (12 atoms, 6×6×6 k-mesh): 11 to 54 s each on 4 vCPUs, summing to 94 s.", "Together these used 17 vCPU-minutes."]}}